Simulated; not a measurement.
{"material": "amorphous Si₀.₈Ti₀.₂O₁.₇₁N₀.₁₉ on GaN", "family": "amorphous insulators on GaN and silicon carbide", "design": {"channel": "GaN", "host": "Si", "guest": "Ti", "share": 0.2, "nitrogen": 0.1}, "what": "one cell of amorphous Si₀.₈Ti₀.₂O₁.₇₁N₀.₁₉", "formula": "Ti8N8O68Si32", "method": "Quenched from the melt with the learned potential PET-MAD, which also gave the vibrations, and relaxed with its cell in r²SCAN (our DFT code). The gap with vibrations is from one snapshot, so its difference from the gap at rest is noisy. A gap is at Γ. It passes over one filled level for every 20 anions, and up to as many empty ones that are spread over fewer than ten atoms. The optical permittivity is from r²SCAN in VASP.", "check_against_measurements": {"summary": "Barriers for holes were compared with 18 photoemission values from three groups, mostly of simple oxides on GaN. A change of insulator within one group's values was 0.63 eV off, against 1.03 eV for predicting no change, but among the metal oxides alone it was hardly better than predicting no change. Barriers for electrons failed the same check (1.6 eV off, no better than no change), and oxynitrides, the interface's own dipole and the other properties are unchecked.", "properties": {"barrier for holes": {"bar": "missed, with an error in a change of 0.63 eV, where 0.5 was allowed and predicting no change gives 1.03", "least_change_taken_as_resolved": "0.65 eV"}}, "failed": {"barrier for electrons": "an error in a change of 1.63 eV, against a bar of 0.50 and 1.60 for predicting no change"}}, "known_limit": "Against 12 measured cases on GaN and SiC, ten of this method's conduction edges were within about 0.8 eV, as often high as low. MgO's was about 3 eV too low, and that of an oxide of Al and Ti 1.5 eV too high. So a change in the barrier for electrons between insulators was no better than predicting none.", "caveats": ["By our own rule, a cell is partly crystallised if its cations' strongest Bragg peak is over half a perfect crystal's. Glassy ones have 0.15 to 0.4 of it, and some lie between.", "The hybrid's gaps of these glasses can miss those of real films by about 2 eV either way. Silica's is 9.9 eV against a measured 8.9 (Afanas'ev and Stesmans, 2000), and MgO's barriers on GaN are 2.3 eV for holes and 0.1 for electrons, against a measured 1.2 and 2.8 (Supardan and colleagues, 2019)."], "quench_ps": 13.8, "partly_crystallised": false, "density_g_cm3": 2.399, "optical_permittivity_zz": 2.699, "gap_ev": {"r2scan": 4.114, "hse06": 5.327, "dielectric_dependent_pbe0": 7.306, "dielectric_dependent_pbe0_with_vibrations": 6.796}, "cations": {"Si": {"anions_around": 4.0, "median_bond_angstrom": 1.626}, "Ti": {"anions_around": 4.5, "median_bond_angstrom": 1.856}}, "largest_force_left_ev_angstrom": 0.049, "structure_from_learned_potential": {"lattice_angstrom": [[11.964, 0.0, 0.0], [0.0, 11.964, 0.0], [0.0, 0.0, 11.964]], "sites_fractional": [["N", 0.7399, 0.9582, 0.8593], ["O", 0.536, 0.2532, 0.6398], ["N", 0.4673, 0.4274, 0.507], ["O", 0.0751, 0.7737, 0.2257], ["O", 0.3891, 0.2108, 0.8483], ["O", 0.5538, 0.4831, 0.1436], ["O", 0.9544, 0.616, 0.1223], ["Ti", 0.9624, 0.0396, 0.5938], ["O", 0.5769, 0.2626, 0.3517], ["O", 0.5301, 0.6962, 0.1858], ["O", 0.8568, 0.2845, 0.1176], ["N", 0.6876, 0.7925, 0.6688], ["O", 0.2805, 0.3237, 0.6962], ["O", 0.2611, 0.6777, 0.2213], ["Si", 0.2233, 0.446, 0.9759], ["O", 0.1494, 0.7528, 0.0235], ["Si", 0.5425, 0.5212, 0.831], ["Si", 0.2947, 0.9863, 0.6031], ["O", 0.0087, 0.3563, 0.366], ["O", 0.3235, 0.0961, 0.6766], ["O", 0.2095, 0.2831, 0.1773], ["Ti", 0.0214, 0.2008, 0.3512], ["Ti", 0.4444, 0.3113, 0.3996], ["Si", 0.4998, 0.5558, 0.4519], ["Si", 0.6521, 0.1567, 0.3894], ["O", 0.8881, 0.4551, 0.9837], ["Si", 0.1877, 0.7721, 0.1518], ["O", 0.332, 0.0354, 0.3006], ["O", 0.8215, 0.9769, 0.6018], ["Si", 0.4534, 0.2019, 0.9664], ["Si", 0.2337, 0.2085, 0.07], ["Si", 0.0423, 0.7686, 0.936], ["O", 0.8805, 0.7568, 0.2864], ["O", 0.0384, 0.9085, 0.6251], ["O", 0.5838, 0.5334, 0.3495], ["O", 0.1838, 0.4673, 0.2913], ["Si", 0.754, 0.7279, 0.3162], ["O", 0.3816, 0.374, 0.2792], ["N", 0.4578, 0.4546, 0.7359], ["O", 0.6608, 0.8432, 0.0667], ["Ti", 0.8704, 0.2332, 0.7706], ["O", 0.168, 0.1742, 0.3528], ["Si", 0.7437, 0.4608, 0.7261], ["N", 0.9777, 0.2622, 0.9062], ["O", 0.726, 0.6225, 0.2314], ["Si", 0.535, 0.9712, 0.509], ["O", 0.3542, 0.8232, 0.3487], ["O", 0.9684, 0.1245, 0.2286], ["O", 0.0935, 0.8187, 0.8218], ["Si", 0.586, 0.8225, 0.1765], ["Si", 0.0725, 0.4745, 0.3727], ["Si", 0.8757, 0.3188, 0.9882], ["Si", 0.703, 0.6935, 0.7696], ["O", 0.7402, 0.7055, 0.4494], ["O", 0.3576, 0.16, 0.0572], ["O", 0.2684, 0.5427, 0.6367], ["O", 0.6593, 0.4494, 0.8355], ["Si", 0.2695, 0.4022, 0.2116], ["O", 0.6729, 0.8308, 0.281], ["O", 0.1715, 0.167, 0.8058], ["Si", 0.271, 0.1048, 0.4], ["Si", 0.3144, 0.4532, 0.7278], ["O", 0.5892, 0.0319, 0.6231], ["O", 0.4774, 0.532, 0.9478], ["O", 0.1057, 0.5067, 0.5012], ["O", 0.3616, 0.1943, 0.4479], ["Si", 0.5303, 0.3905, 0.6286], ["Si", 0.1203, 0.8254, 0.6891], ["O", 0.4825, 0.9103, 0.1897], ["O", 0.4086, 0.9498, 0.5423], ["O", 0.9397, 0.8423, 0.9857], ["O", 0.5525, 0.6434, 0.5415], ["O", 0.5884, 0.8532, 0.4845], ["Ti", 0.705, 0.1077, 0.9132], ["O", 0.6588, 0.4328, 0.6226], ["Si", 0.1762, 0.6083, 0.5585], ["O", 0.5773, 0.6465, 0.7958], ["Ti", 0.8326, 0.1433, 0.1699], ["N", 0.9655, 0.145, 0.699], ["O", 0.2153, 0.6862, 0.4529], ["Ti", 0.7826, 0.8581, 0.9702], ["O", 0.3942, 0.606, 0.3852], ["O", 0.9961, 0.6417, 0.9108], ["O", 0.9701, 0.1203, 0.4616], ["O", 0.1348, 0.13, 0.0224], ["O", 0.1046, 0.4888, 0.0198], ["Si", 0.9793, 0.6793, 0.2396], ["O", 0.2606, 0.4828, 0.852], ["N", 0.7207, 0.1451, 0.7467], ["Si", 0.2928, 0.2005, 0.754], ["O", 0.245, 0.8825, 0.6724], ["Si", 0.646, 0.7449, 0.5402], ["O", 0.7416, 0.1343, 0.2933], ["O", 0.8472, 0.3772, 0.719], ["O", 0.7028, 0.1837, 0.5137], ["O", 0.2044, 0.305, 0.9647], ["O", 0.7723, 0.2579, 0.9207], ["Si", 0.3037, 0.6974, 0.3509], ["Si", 0.4616, 0.4486, 0.0519], ["Si", 0.6408, 0.1654, 0.6342], ["Si", 0.9818, 0.5496, 0.0082], ["O", 0.7789, 0.5912, 0.7194], ["Si", 0.5962, 0.5823, 0.2241], ["O", 0.2178, 0.0273, 0.4989], ["N", 0.3185, 0.4555, 0.084], ["O", 0.7861, 0.0636, 0.0482], ["O", 0.1161, 0.6975, 0.6406], ["O", 0.7606, 0.7357, 0.8844], ["O", 0.5644, 0.053, 0.4069], ["Ti", 0.7195, 0.9535, 0.7032], ["Si", 0.3601, 0.9146, 0.248], ["O", 0.5587, 0.1202, 0.9563], ["O", 0.4921, 0.3232, 0.0107], ["Si", 0.1019, 0.2084, 0.9121], ["O", 0.2618, 0.8857, 0.1579], ["O", 0.003, 0.581, 0.3283]]}, "structure_after_r2scan": {"lattice_angstrom": [[12.238, -0.138, 0.085], [-0.138, 11.744, -0.183], [0.085, -0.183, 11.957]], "sites_fractional": [["N", 0.7451, 0.9699, 0.8528], ["O", 0.5312, 0.2537, 0.6382], ["N", 0.4641, 0.4271, 0.5057], ["O", 0.0808, 0.7799, 0.2421], ["O", 0.3816, 0.2108, 0.8412], ["O", 0.5534, 0.4779, 0.1415], ["O", 0.9661, 0.6165, 0.1341], ["Ti", 0.9573, 0.0337, 0.5931], ["O", 0.5696, 0.2597, 0.3535], ["O", 0.5403, 0.6947, 0.1846], ["O", 0.8606, 0.2801, 0.1229], ["N", 0.6851, 0.795, 0.6672], ["O", 0.2809, 0.3294, 0.6937], ["O", 0.2563, 0.6767, 0.2255], ["Si", 0.2266, 0.45, 0.9772], ["O", 0.1417, 0.763, 0.0341], ["Si", 0.5434, 0.5258, 0.8328], ["Si", 0.2923, 0.9818, 0.5978], ["O", 0.0212, 0.346, 0.365], ["O", 0.3162, 0.1005, 0.6649], ["O", 0.2092, 0.2793, 0.1733], ["Ti", 0.0256, 0.1865, 0.3458], ["Ti", 0.4377, 0.3088, 0.396], ["Si", 0.4957, 0.5557, 0.4487], ["Si", 0.644, 0.1561, 0.3908], ["O", 0.8962, 0.4546, 0.9936], ["Si", 0.188, 0.7756, 0.1606], ["O", 0.3496, 0.0364, 0.3], ["O", 0.8164, 0.9768, 0.5912], ["Si", 0.4457, 0.1977, 0.9567], ["Si", 0.2301, 0.205, 0.0617], ["Si", 0.0402, 0.7769, 0.9447], ["O", 0.8859, 0.7505, 0.2998], ["O", 0.0318, 0.9068, 0.636], ["O", 0.5812, 0.5339, 0.3476], ["O", 0.1901, 0.4658, 0.2927], ["Si", 0.7582, 0.7253, 0.3164], ["O", 0.3823, 0.3703, 0.2742], ["N", 0.4587, 0.4617, 0.7347], ["O", 0.6681, 0.8459, 0.0642], ["Ti", 0.8655, 0.237, 0.7722], ["O", 0.1651, 0.1439, 0.3319], ["Si", 0.7384, 0.4624, 0.7232], ["N", 0.9758, 0.2596, 0.9062], ["O", 0.7285, 0.6169, 0.2299], ["Si", 0.5308, 0.9677, 0.5131], ["O", 0.3647, 0.8212, 0.3474], ["O", 0.956, 0.1108, 0.2289], ["O", 0.0935, 0.8228, 0.8295], ["Si", 0.5973, 0.8228, 0.1759], ["Si", 0.0814, 0.4694, 0.3754], ["Si", 0.88, 0.3164, 0.9948], ["Si", 0.7047, 0.7008, 0.7699], ["O", 0.7351, 0.7031, 0.4479], ["O", 0.3499, 0.1546, 0.0458], ["O", 0.2728, 0.551, 0.6419], ["O", 0.655, 0.4508, 0.8327], ["Si", 0.2726, 0.3994, 0.2103], ["O", 0.6857, 0.8314, 0.2774], ["O", 0.1657, 0.1714, 0.7967], ["Si", 0.2698, 0.0968, 0.3918], ["Si", 0.3182, 0.4606, 0.7291], ["O", 0.5871, 0.0317, 0.6257], ["O", 0.4788, 0.5346, 0.9503], ["O", 0.1165, 0.5019, 0.5039], ["O", 0.3431, 0.2011, 0.4465], ["Si", 0.5277, 0.3934, 0.6254], ["Si", 0.1158, 0.8264, 0.6956], ["O", 0.4948, 0.9089, 0.1907], ["O", 0.4087, 0.9398, 0.5506], ["O", 0.9399, 0.8552, 0.9905], ["O", 0.5474, 0.6442, 0.5419], ["O", 0.5888, 0.8522, 0.4828], ["Ti", 0.6978, 0.1141, 0.9102], ["O", 0.6556, 0.4334, 0.6194], ["Si", 0.1818, 0.6095, 0.5631], ["O", 0.5829, 0.6539, 0.8057], ["Ti", 0.8258, 0.1378, 0.1721], ["N", 0.9545, 0.1452, 0.6973], ["O", 0.2239, 0.6894, 0.4601], ["Ti", 0.7878, 0.8754, 0.9705], ["O", 0.3933, 0.6019, 0.3811], ["O", 0.994, 0.6463, 0.9209], ["O", 0.9799, 0.1128, 0.4624], ["O", 0.1305, 0.127, 0.0124], ["O", 0.1107, 0.4955, 0.0195], ["Si", 0.9882, 0.6793, 0.2541], ["O", 0.2666, 0.489, 0.8554], ["N", 0.7145, 0.154, 0.7464], ["Si", 0.2873, 0.2044, 0.7478], ["O", 0.2371, 0.8847, 0.6728], ["Si", 0.643, 0.7446, 0.5389], ["O", 0.732, 0.1315, 0.2934], ["O", 0.84, 0.3793, 0.7176], ["O", 0.6972, 0.1859, 0.5135], ["O", 0.2018, 0.3064, 0.9623], ["O", 0.7745, 0.2604, 0.9268], ["Si", 0.3063, 0.696, 0.3525], ["Si", 0.4602, 0.4481, 0.0506], ["Si", 0.6361, 0.1694, 0.6347], ["Si", 0.9891, 0.5522, 0.0159], ["O", 0.7757, 0.5949, 0.7182], ["Si", 0.5997, 0.579, 0.2227], ["O", 0.2239, 0.0118, 0.4877], ["N", 0.3201, 0.4562, 0.0845], ["O", 0.7779, 0.0601, 0.0464], ["O", 0.1136, 0.6957, 0.6443], ["O", 0.7685, 0.7511, 0.8784], ["O", 0.5558, 0.0515, 0.412], ["Ti", 0.7186, 0.9581, 0.6986], ["Si", 0.3737, 0.9117, 0.2472], ["O", 0.5494, 0.1168, 0.9434], ["O", 0.4866, 0.3207, 0.0045], ["Si", 0.0983, 0.2088, 0.9069], ["O", 0.2736, 0.8833, 0.1611], ["O", 0.0132, 0.5779, 0.3374]]}, "run_times": ["r²SCAN and HSE06 on the channel's crystal in our DFT code (4 atoms): 11 s on 16 vCPUs (Intel Xeon).", "melt, quench and vibrations of the glass with PET-MAD, 6 runs (116 atoms): 2,561 to 2,648 s each on 4 vCPUs (AMD EPYC).", "r²SCAN relaxation of the glass in our DFT code, 6 runs (116 atoms): 139 to 370 s each on 16 vCPUs (Intel Xeon).", "levels of the glass in our DFT code, once with HSE06 and twice with dielectric-dependent PBE0, 6 runs (116 atoms): 276 to 743 s each on 16 vCPUs (Intel Xeon).", "melt and quench of the insulator on the channel with PET-MAD, 10 runs (293 atoms): 1,291 to 1,917 s each on 16 vCPUs (AMD EPYC).", "r²SCAN relaxation of the stack in our DFT code, 10 runs (383 atoms): 538 to 1,425 s each on 16 vCPUs (Intel Xeon)."]}